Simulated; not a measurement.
{"formula": "Fr2KYF6", "space_group": "Fm-3m", "property": "refractive index and optical absorption", "method": {"name": "r²SCAN with spin–orbit coupling, by independent particles, with the shift that would give HSE06's gap without the coupling, and without excitons, local fields or phonons", "program": "dft", "known_error": "In our tests it missed 15 measured gaps of compounds of Tl, Pb or Bi by 0.4 eV on average, mostly too low, and eight refractive indices were 4% too high."}, "notes": ["Each transition is smeared by 0.1 eV, which limits how well an onset is placed.", "The onsets rest on HSE06's gap, which is too narrow in such halides, and leave out excitons, which lower a real edge and so take back part of that error. In our tests on five, that gap lay from 1.5 eV under the measured edge of absorption to 0.3 above it.", "The remaining notes are on the crystal's structure and ground state.", "Nearly all the compounds of Fr from which the hull is built are copies of like elements' compounds, so a missing competing phase is likelier than usual.", "The gap of a halide in r²SCAN is typically 25 to 35% too narrow, by our tests.", "With spin–orbit coupling a gap in r²SCAN is usually too narrow, so it needn't be nearer the real one than the gap without."], "values": {"refractive_index_at_long_wavelengths": 1.51, "electronic_permittivity": 2.29, "refractive_index_at_589_nm": 1.52, "abbe_number": 82, "onset_of_direct_absorption_at_1_per_μm_eV": 8.27, "onset_above_band_gap_eV": 0.04, "onset_of_direct_absorption_at_10_per_μm_eV": 9.07, "direct_absorption_at_589_nm_per_μm": 0, "efficiency_of_an_ideal_solar_cell_0.5_μm_thick_by_direct_absorption_percent": 0.0}, "structure": {"cell": {"a": 9.506}, "sites": [["Fr", "8c", 0.25, 0.25, 0.25], ["K", "4a", 0, 0, 0], ["Y", "4b", 0.5, 0.5, 0.5], ["F", "24e", 0.2716, 0, 0]], "relaxed_in": "r²SCAN", "starting_structure": "a guess, made by putting other elements into another crystal's structure, with its cell estimated from like compounds, by learned potentials and a fit to DFT's volumes"}, "ground_state": {"method": "r²SCAN", "program": "dft", "energy_above_hull_meV_per_atom": 0, "magnetic_order": "none"}, "notes_on_the_results": {"notes": ["Every transition is moved up by 1.19 eV, which without the coupling would make the least direct gap 8.39 eV, as in HSE06. The coupling narrows r²SCAN's least direct gap by 0.12 eV, to 7.08 eV, which the shift makes 8.27 eV. It narrows r²SCAN's band gap by 0.12 eV, and the same change turns the 8.35 eV in HSE06 into 8.23 eV.", "Up to 15 eV, the mean ε₂, smoothed by 0.1 eV, has peaks of 4.2 at 10.9 eV, 3.0 at 13.0 eV and 4.0 at 14.6 eV.", "Without the coupling, by the same functional and shift, absorption would reach 1 per μm at 8.42 eV, which is 0.07 eV above its band gap of 8.35 eV; the index at 589 nm would be 1.52; the Abbe number would be 85.3; a film's efficiency would be 0.0%.", "HSE06's own gap with the coupling is 8.09 eV, where this spectrum takes 8.23."]}, "run_times": {"this_property": ["r²SCAN single point (10 atoms, 4×4×4 k-mesh): 4 s on 4 vCPUs (AMD EPYC).", "HSE06 single point with band energies (10 atoms, 3×3×3 k-mesh, bands at 4 k-points): 8 s on 16 vCPUs (AMD EPYC).", "r²SCAN+SOC single point with band energies (10 atoms, 4×4×4 k-mesh, with a search for the band edges over many further k-points): 27 s on 16 vCPUs (AMD EPYC).", "r²SCAN+SOC single point with independent-particle optics (10 atoms, 4×4×4 k-mesh, 24×24×24 k-mesh for the optics, 106 empty bands): 23 min on 16 vCPUs (AMD EPYC).", "r²SCAN single point with independent-particle optics (10 atoms, 4×4×4 k-mesh, 24×24×24 k-mesh for the optics, 53 empty bands): 2.8 min on 16 vCPUs (Intel Xeon).", "r²SCAN single point with independent-particle optics (10 atoms, 5×5×5 k-mesh, 53 empty bands, k·p interpolation between the k-points): 2.5 min on 4 vCPUs (Intel Xeon).", "Together these used 7.1 vCPU-hours."]}}